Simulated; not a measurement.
{"formula": "YNi2B2C", "space_group": "I4/mmm", "property": "relaxed structure and formation energy", "method": {"name": "r²SCAN", "program": "dft", "known_error": "On alloys and other crystals with few anions or none in our tests, it missed measured formation enthalpies by 0.05 eV per atom and volumes by 1.5% on average. Its competing phases and elements may have used any of our builds. Put on one zero, their energies agreed within 0.13 meV per atom in nine of ten, but about one magnetic run in fifty ended in another state."}, "notes": ["A learned potential took the relaxation's first steps, and DFT finished it. No distortion of lower symmetry was looked for, except any that an order of spins or orbitals brings, so the crystal may be unstable against one.", "The hull is built from a list of measured and predicted phases of these elements, in the same method. Most of those were relaxed by a learned potential and then loosely by DFT, which in a few left the potential's cell as it was.", "In our tests the cohesive energies of 22 transition metals missed by 0.4 eV per atom on average, and a compound carries its elements' errors in proportion.", "The states at the Fermi level are averaged over about 0.1 eV.", "Our list of phases has no other structure of this formula, so none was compared."], "structure": {"cell": {"a": 3.519, "c": 10.404}, "sites": [["Y", "2a", 0, 0, 0], ["Ni", "4d", 0, 0.5, 0.25], ["B", "4e", 0, 0, 0.3565], ["C", "2b", 0, 0, 0.5]], "relaxed_in": "r²SCAN", "before_relaxation": {"source": "a calculated one from the Materials Project", "space_group": "I4/mmm", "cell": {"a": 3.549, "c": 10.373}, "sites": [["Y", "2a", 0, 0, 0], ["Ni", "4d", 0, 0.5, 0.25], ["B", "4e", 0, 0, 0.3561], ["C", "2b", 0, 0, 0.5]]}}, "values": {"formation_energy_eV_per_atom": -0.562, "energy_above_hull_meV_per_atom": 0, "cohesive_energy_eV_per_atom": 6.13, "band_gap_eV": 0.0, "states_at_fermi_level_per_eV_per_atom": 0.55, "unenhanced_sommerfeld_coefficient_mJ_per_K2_per_mol_of_atoms": 1.29, "density_g_per_cm3": 6.18, "volume_Å3_per_atom": 10.74, "magnetic_order": "none", "dimensions_of_bonding": 3, "is_polar": false, "nearest_neighbours_Å": {"B–C": 1.49, "Ni–B": 2.08, "Y–C": 2.49}, "neighbours": {"Y": "4 C at 2.49 Å, 8 B at 2.90 Å, 8 Ni at 3.14 Å and 4 Y at 3.52 Å", "Ni": "4 B at 2.08 Å, 4 Ni at 2.49 Å and 4 Y at 3.14 Å [NiB₄ tetrahedron, angles 106 to 116°]", "B": "1 C at 1.49 Å and 4 Ni at 2.08 Å", "C": "2 B at 1.49 Å (180° apart) and 4 Y at 2.49 Å"}, "lowest_mixture_of_other_formulas": [{"formula": "Y3Ni4B4C3", "space_group": "I4/mmm", "share_of_atoms": 0.544, "formation_energy_eV_per_atom": -0.585, "structure_is_from": "the Materials Project"}, {"formula": "YNi12B6", "space_group": "R-3m", "share_of_atoms": 0.264, "formation_energy_eV_per_atom": -0.398, "structure_is_from": "the Materials Project"}, {"formula": "YB2C2", "space_group": "P4/mbm", "share_of_atoms": 0.125, "formation_energy_eV_per_atom": -0.537, "structure_is_from": "the Materials Project"}, {"formula": "YNiB4", "space_group": "I4/mmm", "share_of_atoms": 0.067, "formation_energy_eV_per_atom": -0.631, "structure_is_from": "the Materials Project"}], "energy_above_that_mixture_meV_per_atom": -29}, "measured": ["Measurements find no magnetic order, by NMR and magnetic susceptibility, on single crystals (in the normal state; Suh et al., Physical Review B, 1996).", "The measured bulk modulus is 201.6 GPa, at 77 K, from the elastic constants, on a single crystal (Masalitin et al., arXiv:cond-mat/0301183, 2003).", "Another published value of the bulk modulus is 180 ± 10 GPa, at room temperature, from the elastic constants, on a single crystal (Rourke et al., arXiv:cond-mat/0210174, 2002).", "The measured Debye temperature is 501 K, from the speeds of sound, on a single crystal (Masalitin et al., arXiv:cond-mat/0301183, 2003).", "The measured plasma energy is 4.25 eV, by reflectance and electron energy loss (quoted by Gonnelli et al., arXiv:cond-mat/0007033, 2000).", "The measured superconducting critical temperature is 15.56 K, from the heat capacity, on a polycrystal (Manalo et al., arXiv:cond-mat/9911305, 1999).", "The measured Sommerfeld coefficient is 19.7 mJ/K² per mole of formula units, at low temperatures, by heat capacity in 9 T, on a polycrystal (Manalo et al., arXiv:cond-mat/9911305, 1999).", "The measured elastic constants are C₁₃ = 125 ± 6 GPa, C₃₃ = 261 GPa, C₄₄ = 64.4 GPa and C₆₆ = 142 GPa, at room temperature, by resonant ultrasound spectroscopy, on a single crystal (Rourke et al., arXiv:cond-mat/0210174, 2002).", "The measured elastic constants are C₁₁ = 284 GPa and C₁₂ = 145 ± 7 GPa, at 300 K, by ultrasonic time of flight, on a single crystal (Rourke et al., arXiv:cond-mat/0210174, 2002).", "Measured: Sommerfeld coefficient 3.29 mJ/(K²·mol of atoms) (single crystal, normal state, from 8 T data, relaxation calorimetry).", "Measured: Sommerfeld coefficient 3.28 mJ/(K² mol of atoms) (at low temperatures, by heat capacity in 9 T, on a polycrystal).", "Measured: band gap 0 eV (a metal, no gap)."], "notes_on_the_results": {"notes": ["Through its 4 C, Y shares edges with 4 Y, and corners with 4 Y (Y–C–Y 180°). That count leaves out Ni and B.", "The formation energy is relative to hcp Y (ferromagnetic in r²SCAN, unlike the real metal; the moments lower that metal by about 40 meV per Y atom), ferromagnetic fcc Ni, α-rhombohedral B and graphite.", "The relaxed crystal is itself among the listed phases, one from the Materials Project, and the Materials Project or the COD lists a sample in its space group.", "No lower state came from starting with parallel or opposed spins."]}, "run_times": {"relaxation_and_ground_state": ["r²SCAN single point, 11 runs: from 7 s (6 atoms, 512 k-points, spin-polarised, light settings) to 24 s (12 atoms, 256 k-points, spin-polarised, light settings) on 4 vCPUs (AMD EPYC), summing to 2.2 min.", "r²SCAN relaxation (6 atoms, 576 k-points, 6 steps): 12 s on 4 vCPUs (AMD EPYC).", "r²SCAN single point with band energies (6 atoms, 800 k-points, bands at 278 k-points): 13 s on 4 vCPUs (AMD EPYC).", "Together these used 11 vCPU-minutes."]}}